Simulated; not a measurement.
{"formula": "PtTe2", "space_group": "P6_3mc", "property": "optical response and colour of a metal", "method": {"name": "r²SCAN+rVV10", "program": "dft", "known_error": "In our tests on 21 metals, its reflectance near 633 nm missed the measured one by 4 percentage points in the median, but by 19 to 28 in copper, TiN and AuAl₂, and in an earlier test by 38 in VN."}, "notes": ["The spectrum is that of independent particles, without local fields or spin–orbit coupling. The free electrons' damping isn't calculated, but taken as 0.1 eV. The transitions between bands are smeared by 0.1 eV, and their lifetimes, which would smooth peaks and dips, are left out.", "A reflectance is a flat surface's at normal incidence, and the colour is that of its mirror reflection in daylight. They and ε are means over polarisations. The film is free-standing and has that mean ε, and the sunlight is AM1.5G. The sphere is far smaller than the wavelength, and a value for a range is a mean over photon energy. The dip is the lowest clear local minimum from 390 to 750 nm, and its place is only rough.", "Local fields would change ε most for light polarised perpendicular to its layers.", "The lowest plasmon is taken as the first energy at which ε₁ rises through zero with an ε₂ under 2, or under 5 if that zero is sharp. The strongest peak of energy loss can lie far higher. Over 8 eV ε₁ often grazes zero, so the plasmon can be many eV wide, and another zero could have counted. Its energy hasn't been tested against measurement."], "values": {"unscreened_plasma_energy_of_free_electrons_eV": 2.32, "polarisation_of_plasmon_and_onset": "none, as they are those of the mean ε", "lowest_plasmon_eV": 18.86, "interband_onset_eV": null, "reflectance_percent": {"450 nm": 59, "550 nm": 52, "633 nm": 53, "650 nm": 52}, "permittivity_at_633_nm": {"ε1": 4.8, "ε2": 23}, "dip_in_reflectance": {"wavelength_nm": 560, "reflectance_percent": 52}, "interband_ε2": {"0.5 eV": 11, "0.75 eV": 22, "1 eV": 28, "1.25 eV": 26, "1.5 eV": 32, "2 eV": 23, "3 eV": 13, "5 eV": 8.5}, "colour_CIELAB": {"L*": 78, "a*": 2, "b*": -5, "C*": 5}, "sunlight_absorbed_by_an_opaque_piece_percent": 46, "daylight_through_a_10_nm_film_percent": 21, "width_of_hyperbolic_range_eV": 0.0, "absorption_of_a_small_sphere_in_water_um2_per_um3": {"400 to 700 nm": 13, "700 to 1350 nm": 4.0}, "mean_interband_ε2_from_800_to_2500_nm": 25}, "measured": ["Measured on PtTe2 (P-3m1): plasma energy 3.43 eV (in the basal plane, at 10 K, from infrared reflectivity, on a single crystal).", "Measured on PtTe2 (P-3m1): plasma energy 3.43 eV (in the basal plane, 10 K, Drude-Lorentz fit to infrared conductivity)."], "structure": {"cell": {"a": 3.996, "c": 11.446}, "sites": [["Pt", "2b", "1/3", "2/3", 0], ["Te", "2a", 0, 0, 0.1216], ["Te", "2b", "1/3", "2/3", 0.3792]], "relaxed_in": "r²SCAN+rVV10", "starting_structure": "a calculated one from the Open Quantum Materials Database"}, "ground_state": {"method": "r²SCAN+rVV10", "program": "dft", "energy_above_hull_meV_per_atom": 13, "magnetic_order": "none"}, "notes_on_the_results": {"notes": ["The mean ε₁ first rises through zero at 0.36 eV, but with an ε₂ of 20 that is too damped to count as a plasmon. The lowest zero that is sharp, or has little loss, is the plasmon at 18.86 eV. By axis, the lowest plasmons are: none under 8 eV (a zero at 0.36 eV is too damped) across c and 4.18 eV (a zero at 0.36 eV is too damped) along c.", "Up to 8 eV, the mean ε₂ of the transitions between bands has local peaks of 33 at 1.4 eV and 9.9 at 5.2 eV. It is already over 1 at 0.3 eV, the lowest energy that is looked at, so no onset is given. A clear window, in which it stays under 1 just above the plasmon, is looked for only where the plasmon lies under 5 eV.", "At 633 nm, depending on the polarisation, it reflects 56% across c and 46% along c, a contrast of 10 points.", "Between 0.5 and 5 eV, a small sphere of it in water absorbs with its most prominent peak at 4.12 eV, where its cross-section for each volume is 75 μm² per μm³ and ε is −1.5 + 5.1i for the polarisation that absorbs most. The sphere's plasmon needs ε₁ near −3.5 and a small ε₂.", "From 7.16 eV to 7.45 eV, ε₁ is negative for one polarisation and positive for another, and that is the widest of several such stretches. But to count as hyperbolic it has to be larger in size than ε₂ in both, and no such range is 0.05 eV wide. Within that stretch it comes nearest at 7.32 eV, where ε is −2.4 + 4.6i across c and 0.49 + 4.1i along c.", "The remaining notes are on the crystal's structure and ground state.", "The crystal lies 13 meV per atom above another structure of this formula, a measured one (COD 1537197) in space group P-3m1."]}, "run_times": {"this_property": ["r²SCAN+rVV10 single point with independent-particle optics (6 atoms, 484 k-points, 54 empty bands): 10 min on 4 vCPUs (AMD EPYC)."]}}